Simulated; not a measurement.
{"formula": "Rb3LiMn2Br9", "space_group": "P-3m1", "property": "magnetocrystalline anisotropy and orbital moments", "method": {"name": "r²SCAN with spin–orbit coupling, by second variation with a local stand-in for r²SCAN's exchange–correlation kernel in the spins' response", "program": "dft", "known_error": "On 20 ferromagnetic metals in our tests, given their measured structures and orders, it had the measured easy direction for 15 and the anisotropy constant within a factor of two for 10, but another order can reverse its sign."}, "notes": ["The finest k-mesh has 800 points, with 234 empty bands and a smearing of 0.1 eV.", "An element's sites are numbered as they come in the structure.", "The remaining notes are on the crystal's structure and ground state.", "r²SCAN+U+rVV10 can choose the wrong magnetic order, or give one to a crystal that really has none."], "caution": "The crystal's structure or ground state is in some doubt; see the notes after the results.", "values": {"anisotropy_constant_MJ_per_m3": null}, "structure": {"cell": {"a": 7.426, "c": 9.143}, "sites": [["Rb", "1a", 0, 0, 0], ["Rb", "2d", "1/3", "2/3", 0.3417], ["Li", "1b", 0, 0, 0.5], ["Mn", "2d", "1/3", "2/3", 0.8257], ["Br", "3e", 0.5, 0, 0], ["Br", "6i", 0.1674, 0.8326, 0.6724]], "relaxed_in": "r²SCAN+U+rVV10 (U = 1.7 eV on Mn)", "starting_structure": "a calculated one from the Alexandria database"}, "ground_state": {"method": "r²SCAN+U+rVV10", "program": "dft", "energy_above_hull_meV_per_atom": 22, "magnetic_order": "ferromagnetic"}, "notes_on_the_results": {"notes": ["None of the figures below is given as a value, since it is an oxide or a halide that comes out as a metal, which is often false and then spoils the anisotropy.", "Spin–orbit coupling is added to the collinear state by second variation. In r²SCAN the spin moments within atomic spheres are Mn 4.19 μB. This calculation leaves out the U, so its moments and gap differ from the ground state's. The net spin moment gives μ₀M = 0.24 T.", "The easy axis comes out as c. Spins at right angles to it, along a, cost 0.041 meV per magnetic atom more, so K = 0.0301 MJ/m³, to within about 0.0115 from the k-points and their smearing.", "Orbital moments within atomic spheres, in second variation, with the spins along c and then along a, and positive where parallel to the atom's spin: Mn 0.017 and 0.016; Br1 0.006 and 0.005; Br2 −0.003 and −0.003 μB.", "The remaining notes are on the crystal's structure and ground state.", "The Mn ions lie on a symmetry axis and, by a rough count from the net moment, may have their d level partly filled, and no run started from a Jahn–Teller distortion that alternates from ion to ion. So r²SCAN+U+rVV10 could have missed a gap that needs such a distortion, or an order of the orbitals or charges.", "The ground state's Fermi level lies about 0.3 eV below a gap of about 2.9 eV, with 1 hole between them for every 15 atoms.", "The crystal comes out as a metal with its U, which suits insulators: a U favours moments, and an order of charges or orbitals that would open a gap can be missed."]}, "run_times": {"this_property": ["r²SCAN single point with force-theorem magnetic anisotropy, 2 runs (15 atoms, 100 k-points, spin-polarised): 57 s and 4.5 min (800-point k-mesh for the non-self-consistent bands) on 16 vCPUs (Intel Xeon).", "pymatgen, Ewald sums of magnetic dipoles: 1 s on 4 vCPUs (AMD EPYC).", "Together these used 86 vCPU-minutes."]}}